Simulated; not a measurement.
{"formula": "Zr2Pt2SnGe", "space_group": "Pm", "property": "spin–orbit splittings at the band edges", "method": {"name": "r²SCAN with spin–orbit coupling", "program": "dft", "known_error": "In our tests on 11 semiconductors with no atom heavier than tellurium, r²SCAN's split-off energies were typically 5% under the measured ones (in Carrier and Wei, arXiv:cond-mat/0403409), while its gaps are usually too narrow, and its spin splittings have had only one test against measurement (Sakano et al., arXiv:1205.3005)."}, "notes": ["The bands, and so the gap, were made self-consistent with spin–orbit coupling, with no atom moved.", "Coordinates of k are in the reciprocal axes of the conventional cell.", "The remaining notes are on the crystal's structure and ground state.", "In an intermetallic compound, boride, carbide or silicide of a transition metal, the gap in r²SCAN can be too wide as well as too narrow.", "With spin–orbit coupling a gap in r²SCAN is usually too narrow, so it needn't be nearer the real one than the gap without."], "caution": "The crystal's structure or ground state is in some doubt; see the notes after the results.", "structure": {"cell": {"a": 10.871, "b": 4.439, "c": 10.874, "beta": 109.5}, "sites": [["Zr", "1a", 0, 0, 0], ["Zr", "1a", 0.2441, 0, 0.7518], ["Zr", "1a", 0.4936, 0, 0.4896], ["Zr", "1a", 0.7492, 0, 0.2475], ["Zr", "1b", 0.1213, 0.5, 0.3671], ["Zr", "1b", 0.3699, 0.5, 0.1227], ["Zr", "1b", 0.6267, 0.5, 0.8768], ["Zr", "1b", 0.8688, 0.5, 0.6216], ["Pt", "1a", 0.244, 0, 0.9993], ["Pt", "1a", 0.497, 0, 0.7473], ["Pt", "1a", 0.741, 0, 0.4919], ["Pt", "1a", 0.9981, 0, 0.2439], ["Pt", "1b", 0.1202, 0.5, 0.627], ["Pt", "1b", 0.3697, 0.5, 0.3662], ["Pt", "1b", 0.627, 0.5, 0.1278], ["Pt", "1b", 0.8777, 0.5, 0.8773], ["Sn", "1a", 0.4976, 0, 0.9989], ["Sn", "1a", 0.747, 0, 0.7472], ["Sn", "1a", 0.9967, 0, 0.4972], ["Sn", "1b", 0.371, 0.5, 0.6219], ["Ge", "1a", 0.246, 0, 0.2456], ["Ge", "1b", 0.121, 0.5, 0.8736], ["Ge", "1b", 0.6211, 0.5, 0.3703], ["Ge", "1b", 0.8735, 0.5, 0.1226]], "relaxed_in": "r²SCAN", "starting_structure": "a calculated one from the Open Quantum Materials Database"}, "values": {"r²SCAN_gap_without_the_coupling_eV": 1.21, "r²SCAN_gap_with_the_coupling_eV": 1.06, "valence_top_at": "Γ", "conduction_bottom_at": "near k = (0.04, 0, −0.04)", "valence_spin_splitting_meV": 0, "valence_spin_splitting_coefficient_α_eV_Å": 0.05, "conduction_spin_splitting_meV": 16, "conduction_spin_splitting_coefficient_α_eV_Å": 0.28}, "ground_state": {"method": "r²SCAN", "program": "dft", "energy_above_hull_meV_per_atom": 14, "magnetic_order": "none"}, "notes_on_the_results": {"notes": ["Without the coupling, the valence edge at Γ has three levels within 7.7 meV. With it, the second pair of levels there lies 3.9 meV lower than the first, and the third 611 meV lower. The closest fit to one threefold level has a split-off energy of 609 meV. That doesn't count as a value, since without the coupling another level lies 511 meV lower, and the coupling here may be strong enough to mingle the two.", "Without the coupling, the conduction edge isn't a threefold level that lies clear of the other bands, so it gets no split-off energy.", "Spins at the valence edge: the band's two branches lie within 1 meV of each other. Near Γ they part by 2αk, with a linear coefficient α of 0.05 eV Å along [2 0 −3], under 0.05 along [0 1 0], and next to nothing at right angles to both. The spins circle round the point at right angles to k, in Rashba's pattern. Their component along any one axis makes up at most 80% of their squared length, with each direction of k weighted by its splitting squared. But the spin–orbit field that splits the branches keeps less to one axis than the spins do, since they follow it more fully along some axes than along others. The field's share, which is the largest α² over the sum of α² along α's three principal axes, is 72%, and counts as the overall share. Rashba's pattern makes up 90% of the spins' squared length, with the same weights.", "Spins at the conduction edge: the band's two branches lie 16 meV apart. The edge lies 0.030 Å⁻¹ from Γ, where time reversal makes them meet, and 4.0 meV lower than the band there. Near Γ they part by 2αk, with a linear coefficient α of 0.28 eV Å across [1 0 1] and next to nothing along it. The spins turn the opposite way to k as k goes round the point, in Dresselhaus's pattern. Their component along any one axis makes up at most 51% of their squared length, with each direction of k weighted by its splitting squared. Rashba's pattern makes up 0% of the spins' squared length, with the same weights.", "The remaining notes are on the crystal's structure and ground state.", "The ground state's band edges weren't searched for again with spin–orbit coupling, so its gap with that may be too wide."]}, "run_times": {"this_property": ["r²SCAN+SOC single point with band energies (24 atoms, 24 k-points, with a search for the band edges over many further k-points): 3.7 min on 16 vCPUs (AMD EPYC)."]}}